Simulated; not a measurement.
{"formula": "BaCaSb4", "space_group": "Pm", "property": "plasma frequency and Fermi velocity", "method": {"name": "r²SCAN+rVV10", "program": "The DFT code and BoltzTraP2 26.3.1", "known_error": "In our tests on 28 metals, its plasma frequencies missed the measured ones by 13% in the median and were mostly too high, most of all in the magnets Fe and FeSn, at 1.7 and 2.6 times the measured."}, "caution": "Some of these results are doubtful; see the notes after them.", "values": {"plasma_frequency_eV": null, "rms_fermi_velocity_1e5_m_per_s": null, "resistivity_times_mean_free_path_1e-16_ohm_m2": null}, "structure": {"cell": {"a": 4.88, "b": 4.291, "c": 9.515, "beta": 104.35}, "sites": [["Ba", "1a", 0, 0, 0], ["Ca", "1b", 0.1317, 0.5, 0.4329], ["Sb", "1a", 0.3671, 0, 0.7179], ["Sb", "1a", 0.601, 0, 0.3536], ["Sb", "1b", 0.5706, 0.5, 0.1421], ["Sb", "1b", 0.7432, 0.5, 0.6797]], "relaxed_in": "r²SCAN+rVV10", "starting_structure": "a calculated one from the Open Quantum Materials Database"}, "ground_state": {"method": "r²SCAN+rVV10", "program": "dft", "energy_above_hull_meV_per_atom": 20, "magnetic_order": "none"}, "notes_on_the_results": {"notes": ["The sums over the Fermi surface are at 300 K, without spin–orbit coupling. The plasma frequency is Drude's, unscreened. All electrons are taken to have one mean free path λ, which isn't calculated. Correlations that make electrons heavier are left out. The figures below failed a check, so they are only a guide, and aren't given as values.", "The plasma frequency is 0.88 eV along b, 0.46 at 5° from a and 0.33 at 5° from the normal to the ab plane, with a root mean square of 0.60. The root-mean-square velocity is 3.69 × 10⁵ m/s. On their own k-mesh, these sums have 0.033 states per eV and atom at the Fermi level.", "The resistivity times λ is 326 × 10⁻¹⁶ Ω m² along b, 727 along a and 1500 normal to the ab plane, with a harmonic mean of 587. A product of over 999 isn't given as a value, since it is only rough, and the k-mesh's noise can make it far too low.", "These figures aren't quite converged: between the two densest k-meshes that were used, the lowest, the middle and the highest plasma frequency differ by 0.01, 0.02 and 0.04 eV, and their root mean square by 4%.", "These figures fail our check of the slopes at some points, where the interpolated ones are about 6% too shallow.", "The remaining notes are on the crystal's structure and ground state.", "The ground state's bands, in r²SCAN+rVV10, touch or overlap only slightly, and that functional can close a real gap."]}, "run_times": {"this_property": ["r²SCAN+rVV10 single point with band energies, 18 runs (6 atoms, 147 k-points): from 11 s (bands at 118 k-points) to 67 s (bands at 2,800 k-points) on 16 vCPUs (AMD EPYC), summing to 12 min.", "BoltzTraP2, band interpolation and Boltzmann transport, 4 runs (6 atoms, 4 bands): from 3 s (118 irreducible k-points) to 19 s (2,196 irreducible k-points) on 4 vCPUs (Intel Xeon), summing to 30 s.", "BoltzTraP2, band interpolation and Boltzmann transport, 2 runs (6 atoms, 4 bands): 91 s (6,096 irreducible k-points) and 18 min (16,802 irreducible k-points) on 32 vCPUs.", "Together these used 13 vCPU-hours."]}}